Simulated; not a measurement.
{"formula": "RhGa", "space_group": "Pm-3m", "property": "relaxed structure and ground state", "method": {"name": "r²SCAN0", "program": "dft", "in_general": "The crystal is relaxed with density functional theory in a plane-wave PAW code, using r²SCAN0, a hybrid of r²SCAN with a quarter of exact exchange, with spin. DFT starts from a learned potential's guess (PET-MAD or PET-OMat) where that lies near the starting structure, and from the starting structure too where the guess goes far. A few collinear magnetic orders are tried wherever a moment survives, and the relaxation keeps the starting symmetry unless such an order lowers it. All this is at 0 K, for perfectly ordered crystals, without zero-point energy, spin–orbit coupling, a Hubbard U or long-range dispersion forces. Here r²SCAN relaxes each crystal first and searches its magnetic orders. r²SCAN0 then relaxes it again on a coarser k-mesh, and its energy is corrected to the usual mesh by the change that r²SCAN shows between the two. In HSE06, where we tested it, that leaves an error of about 2 meV per atom in an insulator, and up to 20 in a metal. Where both functionals give a crystal no moments and a gap of over 0.15 eV, and r²SCAN shows that the coarser mesh displaces its structure, that is corrected in the same way."}, "notes": ["r²SCAN0 began from r²SCAN's result, and ran on a coarser k-mesh. Its energy is corrected to the usual mesh by the change that r²SCAN shows between the two, which in a metal leaves it uncertain by 5 to 20 meV per atom."], "values": {"volume_Å3_per_atom": 13.21, "density_g_per_cm3": 10.85, "formation_energy_eV_per_atom": -1.017, "band_gap_eV": 0.0, "magnetic_order": "none"}, "structure": {"cell": {"a": 2.979}, "sites": [["Rh", "1a", 0, 0, 0], ["Ga", "1b", 0.5, 0.5, 0.5]], "relaxed_in": "r²SCAN0", "starting_structure": "a measured one from the Crystallography Open Database", "before_relaxation": {"space_group": "Pm-3m", "cell": {"a": 3.003}, "sites": [["Rh", "1a", 0, 0, 0], ["Ga", "1b", 0.5, 0.5, 0.5]]}}, "measured": ["Measured at an unlisted temperature: a = 3.003 Å (Schulz et al., Journal of Phase Equilibria, 1991; COD 1540930). The relaxed volume is 2.4% smaller."], "notes_on_the_results": {"notes": ["Relaxed RhGa: space group Pm-3m, 2 atoms in the primitive cell, 13.21 Å³ per atom, 10.85 g/cm³", "Neighbours: Rh has 8 Ga at 2.58 Å and 6 Rh at 2.98 Å. Ga has 8 Rh at 2.58 Å and 6 Ga at 2.98 Å.", "Formation energy: −1.017 eV per atom, from fcc Rh (space group Fm-3m) and α-Ga (space group Cmce).", "Magnetism: no moments. No lower state with moments came from a search in r²SCAN, or from a start with high spins in r²SCAN0.", "r²SCAN had relaxed the crystal to 13.54 Å³ per atom.", "Band gap (r²SCAN0): none, so it is a metal."]}, "run_times": {"this_calculation": ["r²SCAN single point, 6 runs (2 atoms): from 3 s (2,048 k-points, spin-polarised, light settings) to 6 s (8,788 k-points) on 4 vCPUs, summing to 28 s.", "r²SCAN relaxation, 2 runs (2 atoms): 4 s (3,456 k-points, 5 steps) and 8 s (8,788 k-points, 4 steps) on 4 vCPUs.", "r²SCAN0 single point, 3 runs (2 atoms, 1,458 k-points): from 29 s to 76 s (spin-polarised) on 16 vCPUs, summing to 2.4 min.", "r²SCAN0 relaxation (2 atoms, 1,458 k-points, 5 steps): 2.4 min on 16 vCPUs (AMD EPYC).", "Together these used 80 vCPU-minutes."]}}